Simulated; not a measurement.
{"formula": "LiSCN", "space_group": "Pnma", "property": "lattice thermal conductivity", "of": {"temperature_K": 300}, "method": {"name": "the phonons' Boltzmann equation with three-phonon, four-phonon and isotope scattering, and wave-like tunnelling between branches, on forces from r²SCAN+rVV10", "program": "The DFT code, phono3py 4.13 and FourPhonon 1.3, with our own scripts for the force constants", "known_error": "In our tests near 300 K, some in PBEsol, crystals that were too anharmonic for this method or had imaginary modes came out at 0.3 to 4 times the measured value."}, "notes": ["The crystal is taken as perfectly ordered, and any mixing of its elements on one kind of site, as in a solid solution, would usually lower the conductivity, and greatly if their masses differ widely.", "Wavevectors q are in the reciprocal axes of the conventional cell.", "The remaining notes are on the crystal's structure and ground state.", "The gap in r²SCAN+rVV10 is typically 20 to 30% too narrow, by our tests."], "caution": "Some of these results are doubtful; see the notes after them.", "values": {"conductivity_W_per_m_K": null}, "structure": {"cell": {"a": 12.271, "b": 3.63, "c": 5.246}, "sites": [["Li", "4c", 0.0943, 0.25, 0.041], ["C", "4c", 0.3897, 0.25, 0.1073], ["N", "4c", 0.4429, 0.25, 0.2949], ["S", "4c", 0.314, 0.25, 0.8545]], "relaxed_in": "r²SCAN+rVV10", "starting_structure": "a calculated one from the Materials Project"}, "ground_state": {"method": "r²SCAN+rVV10", "program": "dft", "energy_above_hull_meV_per_atom": 118, "magnetic_order": "none"}, "notes_on_the_results": {"notes": ["The conductivity isn't settled, since the calculation gives its phonons a mean width of 14.4% of their frequencies, which is too wide for the method, whose limit is 8%. That width may be the method's error, since the crystal has stiff bonds, with phonons up to 2131 cm⁻¹, and where such bonds swing, as in a molecular ion, this method can overstate four-phonon scattering. Without four-phonon scattering, whose calculated rates are unsure once they are so high, the mean width would be 6.3%. The fitted force constants give no imaginary phonon.", "The solution itself came to 1.22 W/(m K), as a mean over directions. That and the figures below may be far off, and count as no values. In our tests, crystals that were too anharmonic mostly came out at 0.4 to 0.9 times their measured conductivities, but CuI at 4 times. The force constants were fitted to the forces in 86 randomly displaced supercells, with Born charges found by perturbation theory with r²SCAN.", "By direction, the solution came to 1.17 W/(m K) along a, 1.11 along b and 1.39 along c.", "The heat capacity is 2.12 MJ/(m³ K). In displacements as large as classical thermal motion's, the cubic forces are 18% of the harmonic ones. The strongest bonds set that figure, which says little of a loosely held atom. Over all the modes, most of which carry little heat, the phonons' widths are on average 14.4% of their frequencies, and would be 6.3% without four-phonon scattering. Four-phonon collisions make 31% of the scattering of those that carry the heat.", "Half of the heat is carried by phonons below 56 cm⁻¹, and nine tenths below 141, in a spectrum that reaches 2131 and whose widest gap runs from 826 to 2064. Half is carried by free paths of over 4.0 nm, in modes that hold 1.00% of the heat capacity. Half is carried by phonons that are faster than 2.8 km/s, and half by those that live longer than 1.5 ps. These medians follow whichever modes still carry the heat, so more scattering can raise them.", "By frequency, in steps of 25 cm⁻¹ from zero, the shares of the heat are 7, 36, 18, 14, 10, 5, 2, 1 and 0%, with 5% above 225. By branch, counted from the lowest at each wavevector, the first 6 carry 18, 24, 22, 6, 4 and 3%, and the other 42 together 23%.", "These are the 8 modes with the largest shares of the heat on this mesh of 585 wavevectors, each with its number of equivalent wavevectors, its frequency, speed and lifetime, and their joint share: branch 3 at q = (1/5, 0, 0), ×2, 25 cm⁻¹, 4.6 km/s, 17 ps, 3.6%; branch 3 at q = (0, 0, 1/9), ×2, 38 cm⁻¹, 5.2 km/s, 8.6 ps, 3.4%; branch 2 at q = (1/5, 0, 1/9), ×4, 26 cm⁻¹, 3.2 km/s, 12 ps, 2.9%; branch 3 at q = (1/5, 0, 1/9), ×4, 52 cm⁻¹, 5.2 km/s, 4.3 ps, 2.7%; branch 3 at q = (0, 1/13, 0), ×2, 36 cm⁻¹, 5.0 km/s, 6.5 ps, 2.4%; branch 2 at q = (1/5, 0, 0), ×2, 23 cm⁻¹, 4.1 km/s, 14 ps, 2.4%; branch 2 at q = (0, 0, 1/9), ×2, 29 cm⁻¹, 4.0 km/s, 9.4 ps, 2.3%; branch 2 at q = (1/5, 1/13, 1/9), ×8, 37 cm⁻¹, 3.2 km/s, 5.1 ps, 2.3%. The modes nearest Γ also stand for the longer waves that the mesh misses, so their shares, and those of the lowest frequencies, depend on the mesh. The four-phonon rates are sampled at random, so the lifetime and share of a mode that is scattered mostly that way can be far off.", "It would be 44% higher without four-phonon scattering, the same with one isotope of each element, and 1% lower by relaxation times, which treat every collision as resisting the flow. Tunnelling between modes gives 32% of it, or 0.39 W/(m K), which is left out of the shares of the heat above. Our own correction for the longest sound waves, which phono3py's mesh samples poorly, gives 9% of the conductivity. In grains of 100 nm, whose walls scatter every phonon, it is 1.12 W/(m K), or 92% as much. That includes 0.39 W/(m K) of tunnelling, which was calculated again with the walls' scattering added to the modes' widths. Of the heat in those grains, tunnelling aside, half is carried below 63 cm⁻¹ and nine tenths below 157, and the lowest three branches carry 59%. With tunnelling, the conductivity within such a grain is 1.05 W/(m K) along a, 1.05 along b and 1.26 along c. Tunnelling isn't calculated again for the mean values without four-phonon scattering and with one isotope of each element, but is held at 0.39 W/(m K).", "By the fitted force constants, the lowest optical mode at Γ is 67 cm⁻¹, moving the atoms mostly along b, with 90% of its kinetic energy on S; and the lowest mode of the waves that double the cell, at q = (1/2, 0, 0), is 39 cm⁻¹, moving the atoms mostly along b, with 55% of its kinetic energy on S, 20% on N and 16% on C. Under 40 cm⁻¹ the fit can be off by tens of cm⁻¹, and can hide a weak instability. A mode can be low because its atoms are heavy, so these shares needn't show which atom is held most loosely.", "At 300 K its phonons are strongly damped. Heat then also shifts their frequencies, which is left out, and can change the value by a third or more. The widths and the four-phonon share may be too high, and the conductivity too low, since the crystal has stiff bonds, with phonons up to 2131 cm⁻¹, and where such bonds swing, as in a molecular ion, this method can overstate four-phonon scattering.", "A separate calculation of its harmonic spectrum, by frozen waves, found no imaginary mode at its own wavevectors."]}, "run_times": {"this_property": ["Drawing of randomly displaced supercells: 1 s on 4 vCPUs (Intel Xeon).", "r²SCAN+rVV10 single point, 68 runs: from 4 s (64 atoms, 4 k-points) to 11 s (80 atoms, 2×2×2 k-mesh) on 16 vCPUs, summing to 8.4 min.", "r²SCAN+rVV10 single point, 22 runs: from 9 s (64 atoms, 2 k-points) to 13 s (48 atoms, 4 k-points) on 4 vCPUs (AMD EPYC), summing to 4.5 min.", "r²SCAN DFPT permittivity and Born charges with their ground state (16 atoms, 48 k-points, further k-points of its own for the field's response): 10 s on 16 vCPUs (AMD EPYC).", "phono3py and FourPhonon, phonon Boltzmann transport with three-phonon scattering and randomly sampled four-phonon processes, after a fit of force constants to given forces (16 atoms, 585 three-phonon q-points): 5.1 min on 16 vCPUs (AMD EPYC).", "Together these used 3.9 vCPU-hours."]}}